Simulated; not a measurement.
{"material": "amorphous SiO₂/largely crystalline HfO₂ with an oxide layer of 75% Sc and 25% La", "family": "dipole layers between amorphous silica and largely crystalline hafnia", "design": {"dopant": "La", "codopant": "Sc", "share": 75}, "added_cations_1e14_per_cm2": {"La": 1.81, "Sc": 5.44}, "method": "Learned potentials made this structure. NEP89 quenched the two films, and PET-MAD relaxed them, and then, with every mass set to 25 u, melted the middle of the stack at 5000 K, held it at 3200 K for 4.5 ps, cooled it to 1400 K in 9 ps and then to 100 K, and relaxed it. r²SCAN at 500 eV (PAW, Γ point, dipole correction) then relaxed it for up to 12 steps, towards 0.12 eV/Å. Atoms tagged 0 stayed where the potentials put them, and those tagged 2 moved as one body. The undoped stacks' and crystalline oxides' values were calculated beforehand in the DFT code, with the same PAW files. A threshold shift is the vacuum step of a blank, which is the same stack with a layer of HfO₂, less this stack's.", "check_against_measurements": "This method missed its check: for six elements, differences between mean shifts were 0.32 V off, where 0.25 was allowed and predicting no change gives 0.44. That supports a large change's direction, and not its size. The other quantities are unchecked. Measured with Sc alone, in other stacks: −0.05 V for a whole film of its oxide, with fixed charge taken out (Adachi et al., ECS Transactions 11(4), 157, 2007).", "limits": "There is no silicon channel, gate metal or fixed charge, and the layer was put at the interface by hand. The potentials have no explicit long-range electrostatics. PET-MAD's energies favour large dipoles more than r²SCAN's do, so it probably exaggerates differences between layers. The slab's free faces can set its gap. The melt's height is fixed by an assumed volume for each oxide, which the added thickness mostly repeats.", "note": "This is one small glass. Its step scatters from glass to glass by 0.6 to 1.2 V, depending on the layer, so only the mean of many is a prediction. A state's shares are as the DFT code divides it among the atoms, and another division would give other shares.", "zero_of_the_shifts": "The blank only adds HfO₂ to HfO₂, which should shift nothing, yet its vacuum step lies 0.26 ± 0.05 V from that of the stack with no layer, for an unknown cause. So the zero of these shifts is unsure by about that much, and those from the blank were mostly more negative than the measured ones.", "threshold_shift_of_all_cells_V": {"mean": -0.344, "standard_error": 0.061, "cells": 128, "mean_from_the_stack_with_no_layer": -0.079}, "r2SCAN": {"vacuum_step_hafnia_less_silica_eV": -0.93, "slab_gap_eV": 4.277, "highest_filled_state_shares": {"O": 0.95, "Si": 0.0, "Hf": 0.05, "Sc": 0.0, "La": 0.0}, "lowest_empty_state_shares": {"O": 0.45, "Si": 0.0, "Hf": 0.42, "Sc": 0.11, "La": 0.01}, "threshold_shift_V": -0.997, "largest_force_left_eV_per_angstrom": 0.093, "dopants": {"La": {"effective_coordination_number": 4.42, "oxygen_bond_angstrom": 2.391, "share_of_its_oxygens_on_Si": 0.56, "share_of_its_oxygens_on_Hf": 0.56}, "Sc": {"effective_coordination_number": 5.02, "oxygen_bond_angstrom": 2.076, "share_of_its_oxygens_on_Si": 0.25, "share_of_its_oxygens_on_Hf": 0.67}}, "Si_O_Si_bridges": 42, "oxygens_on_one_Si": 12, "O_O_bonds": 0}, "structure_from_the_learned_potentials": {"cell_angstrom": [10.5, 10.5, 29.0], "elements": "O O O O Si O O Si Si Si O O Si O O O O Si Si O O O O O Si Si O Si O O O O O Si Si Si O Si Si Si Si O O O O O O Si O O O O O O O O O O Si Si Si O O Si O O Si O O O Si O O O O O Hf O O Hf O O O O Hf O O O O O O O Hf O Hf O Hf O O Hf O O Hf Hf Hf Hf O Hf Hf O O Hf O O Hf O O O O O O Hf Hf O Hf O O O O O Hf Hf Hf O O Hf O Hf O O Hf O O O Sc O O O O O O La Sc Sc O O O O O O Sc Sc La Sc", "tags": "10110100000110001001000101100101011111111000110110010101111011101001000121111222212212211111221112221112111221121212212121112112121222221221122211111111111111111111", "positions_angstrom": [[1.303, 5.895, 13.377], [8.428, 9.501, 7.515], [1.2, 2.541, 9.709], [0.037, 4.532, 15.499], [6.46, 1.243, 6.039], [9.86, 5.652, 10.358], [7.334, 5.438, 5.756], [0.918, 10.482, 6.553], [5.293, 10.36, 8.284], [8.407, 6.592, 6.214], [3.147, 2.494, 6.122], [0.684, 3.844, 11.979], [7.34, 8.398, 11.371], [2.041, 4.934, 6.092], [6.105, 4.55, 8.006], [6.341, 0.931, 7.631], [5.234, 0.071, 9.879], [0.314, 2.493, 8.366], [7.405, 8.448, 8.211], [1.894, 10.008, 10.284], [0.814, 1.424, 7.276], [8.409, 8.034, 5.384], [5.873, 8.886, 7.822], [4.859, 5.26, 10.208], [0.693, 5.272, 6.96], [3.062, 10.222, 14.476], [5.476, 5.482, 12.84], [3.574, 0.929, 6.167], [9.287, 2.164, 8.759], [5.209, 2.69, 9.708], [3.861, 0.274, 7.643], [3.181, 10.067, 12.815], [2.281, 0.068, 5.655], [0.646, 9.443, 9.373], [1.298, 5.421, 14.972], [1.844, 4.972, 12.13], [8.604, 7.449, 11.903], [0.703, 6.385, 9.766], [9.001, 1.198, 10.031], [8.75, 5.839, 11.556], [1.84, 10.312, 11.892], [7.872, 6.982, 7.706], [10.147, 10.115, 5.605], [5.003, 0.852, 5.369], [9.739, 1.804, 11.375], [0.398, 7.954, 9.899], [0.218, 3.897, 7.625], [5.826, 1.442, 10.524], [0.541, 9.695, 12.551], [9.927, 5.966, 6.189], [1.153, 6.205, 8.188], [7.348, 5.297, 10.951], [7.592, 0.254, 5.379], [7.936, 3.053, 14.935], [3.555, 4.084, 8.133], [7.449, 1.296, 10.435], [5.41, 1.614, 12.071], [1.161, 8.128, 19.262], [0.728, 2.436, 11.261], [6.264, 4.364, 6.374], [5.859, 5.87, 11.348], [9.824, 10.337, 9.724], [1.891, 5.882, 10.779], [4.898, 4.13, 9.046], [1.869, 1.502, 11.962], [6.743, 2.852, 5.924], [3.355, 4.049, 6.507], [2.769, 1.335, 14.619], [0.94, 9.397, 7.757], [4.732, 4.597, 5.819], [8.635, 9.6, 5.906], [7.616, 8.668, 9.788], [4.64, 9.401, 21.816], [3.33, 4.26, 19.751], [3.475, 7.515, 20.077], [6.677, 8.999, 17.009], [8.563, 4.954, 14.941], [7.409, 0.655, 23.575], [2.111, 9.399, 21.609], [0.869, 2.401, 23.198], [7.409, 7.657, 23.587], [6.546, 5.136, 15.502], [7.409, 4.15, 23.582], [4.966, 4.155, 23.624], [2.981, 9.401, 19.486], [4.966, 7.649, 23.627], [4.644, 2.403, 21.811], [0.061, 5.608, 18.795], [5.204, 9.4, 19.104], [8.609, 5.056, 17.237], [6.218, 3.503, 18.614], [4.699, 7.002, 15.569], [6.114, 2.402, 23.204], [9.888, 9.401, 21.818], [5.065, 10.461, 17.212], [5.972, 7.5, 11.328], [7.657, 2.326, 19.416], [4.967, 0.654, 23.627], [7.36, 5.91, 21.626], [6.113, 9.401, 23.208], [4.562, 4.162, 16.798], [6.443, 6.352, 18.271], [10.31, 3.748, 17.793], [0.864, 5.902, 23.2], [2.192, 2.133, 19.212], [1.891, 6.278, 19.467], [8.62, 0.504, 20.065], [3.526, 7.652, 22.095], [6.108, 5.902, 23.208], [8.539, 4.14, 19.945], [4.879, 2.982, 14.576], [8.773, 7.653, 22.109], [3.52, 0.757, 20.073], [7.359, 9.403, 21.622], [2.975, 7.761, 16.258], [4.643, 5.904, 21.807], [10.221, 4.155, 23.629], [1.291, 0.294, 19.042], [2.162, 7.655, 23.573], [6.716, 0.76, 18.458], [9.889, 5.905, 21.814], [8.428, 5.893, 19.054], [7.192, 9.434, 19.348], [0.452, 2.987, 19.476], [3.529, 4.153, 22.092], [8.89, 10.406, 14.986], [1.625, 2.996, 17.307], [2.116, 2.404, 21.609], [8.557, 7.782, 19.906], [2.162, 4.149, 23.567], [6.613, 7.11, 16.331], [3.531, 0.652, 22.093], [8.777, 4.154, 22.107], [10.222, 0.653, 23.627], [9.892, 2.405, 21.815], [0.868, 9.399, 23.199], [3.106, 6.286, 17.835], [8.779, 0.653, 22.104], [2.162, 0.65, 23.563], [8.292, 7.068, 15.246], [4.785, 4.977, 18.512], [2.113, 5.908, 21.614], [10.22, 7.65, 23.631], [7.364, 2.408, 21.62], [3.179, 2.763, 16.088], [3.258, 9.236, 17.514], [6.424, 1.1, 15.973], [2.682, 4.639, 15.147], [7.364, 9.649, 12.358], [4.408, 9.832, 15.28], [3.844, 1.535, 17.538], [7.326, 1.069, 13.655], [3.763, 2.315, 13.018], [10.28, 9.591, 19.464], [8.95, 9.536, 18.032], [3.171, 4.131, 12.481], [8.816, 2.284, 17.705], [8.986, 5.178, 13.011], [1.947, 9.169, 15.013], [1.23, 6.846, 15.744], [4.697, 5.041, 14.532], [8.229, 0.39, 16.784], [10.034, 8.581, 14.206], [6.378, 3.143, 16.3]]}, "structure_after_r2SCAN": {"cell_angstrom": [10.5, 10.5, 29.0], "elements": "O O O O Si O O Si Si Si O O Si O O O O Si Si O O O O O Si Si O Si O O O O O Si Si Si O Si Si Si Si O O O O O O Si O O O O O O O O O O Si Si Si O O Si O O Si O O O Si O O O O O Hf O O Hf O O O O Hf O O O O O O O Hf O Hf O Hf O O Hf O O Hf Hf Hf Hf O Hf Hf O O Hf O O Hf O O O O O O Hf Hf O Hf O O O O O Hf Hf Hf O O Hf O Hf O O Hf O O O Sc O O O O O O La Sc Sc O O O O O O Sc Sc La Sc", "tags": "10110100000110001001000101100101011111111000110110010101111011101001000121111222212212211111221112221112111221121212212121112112121222221221122211111111111111111111", "positions_angstrom": [[1.392, 5.849, 13.335], [8.428, 9.501, 7.515], [1.214, 2.512, 9.698], [0.162, 4.393, 15.38], [6.46, 1.243, 6.039], [9.907, 5.584, 10.295], [7.334, 5.438, 5.756], [0.918, 10.482, 6.553], [5.293, 10.36, 8.284], [8.407, 6.592, 6.214], [3.147, 2.494, 6.122], [0.754, 3.792, 11.971], [7.391, 8.319, 11.351], [2.041, 4.934, 6.092], [6.105, 4.55, 8.006], [6.341, 0.931, 7.631], [5.245, 0.071, 9.872], [0.314, 2.493, 8.366], [7.405, 8.448, 8.211], [1.952, 9.982, 10.209], [0.814, 1.424, 7.276], [8.409, 8.034, 5.384], [5.873, 8.886, 7.822], [4.856, 5.268, 10.188], [0.693, 5.272, 6.96], [3.21, 10.1, 14.345], [5.611, 5.342, 12.783], [3.574, 0.929, 6.167], [9.287, 2.164, 8.759], [5.228, 2.691, 9.708], [3.861, 0.274, 7.643], [3.285, 9.967, 12.682], [2.281, 0.068, 5.655], [0.663, 9.419, 9.366], [1.405, 5.322, 14.911], [1.914, 4.924, 12.083], [8.649, 7.353, 11.845], [0.733, 6.369, 9.759], [9.029, 1.177, 10.02], [8.786, 5.75, 11.478], [1.92, 10.253, 11.819], [7.872, 6.982, 7.706], [10.147, 10.115, 5.605], [5.003, 0.852, 5.369], [9.772, 1.768, 11.372], [0.413, 7.933, 9.906], [0.218, 3.897, 7.625], [5.86, 1.435, 10.499], [0.632, 9.613, 12.469], [9.927, 5.966, 6.189], [1.153, 6.205, 8.188], [7.388, 5.243, 10.833], [7.592, 0.254, 5.379], [8.061, 2.937, 14.847], [3.555, 4.084, 8.133], [7.48, 1.266, 10.426], [5.48, 1.569, 12.05], [1.351, 7.953, 19.107], [0.771, 2.386, 11.255], [6.264, 4.364, 6.374], [5.918, 5.809, 11.303], [9.849, 10.32, 9.716], [1.929, 5.855, 10.749], [4.898, 4.13, 9.046], [1.915, 1.439, 11.93], [6.743, 2.852, 5.924], [3.355, 4.049, 6.507], [2.872, 1.199, 14.52], [0.94, 9.397, 7.757], [4.732, 4.597, 5.819], [8.635, 9.6, 5.906], [7.636, 8.647, 9.778], [4.84, 9.219, 21.642], [3.527, 4.102, 19.605], [3.672, 7.328, 19.902], [6.847, 8.891, 16.842], [8.686, 4.826, 14.854], [7.609, 0.473, 23.402], [2.311, 9.218, 21.436], [1.069, 2.22, 23.024], [7.609, 7.475, 23.413], [6.672, 5.018, 15.412], [7.608, 3.968, 23.408], [5.166, 3.974, 23.45], [3.168, 9.224, 19.334], [5.165, 7.468, 23.453], [4.844, 2.222, 21.637], [0.217, 5.477, 18.641], [5.384, 9.232, 18.93], [8.756, 4.866, 17.109], [6.398, 3.379, 18.455], [4.825, 6.905, 15.429], [6.314, 2.22, 23.03], [10.087, 9.219, 21.645], [5.234, 10.324, 17.055], [6.018, 7.437, 11.333], [7.81, 2.161, 19.271], [5.167, 0.472, 23.453], [7.56, 5.728, 21.453], [6.312, 9.219, 23.034], [4.692, 4.052, 16.691], [6.621, 6.244, 18.11], [10.47, 3.584, 17.696], [1.064, 5.72, 23.026], [2.374, 1.959, 19.063], [2.058, 6.097, 19.314], [8.802, 0.328, 19.892], [3.726, 7.47, 21.922], [6.308, 5.721, 23.034], [8.741, 3.961, 19.773], [4.957, 2.881, 14.491], [8.973, 7.472, 21.935], [3.723, 0.581, 19.899], [7.558, 9.221, 21.449], [3.098, 7.609, 16.145], [4.843, 5.722, 21.634], [10.421, 3.974, 23.455], [1.463, 0.136, 18.915], [2.362, 7.473, 23.4], [6.877, 0.609, 18.317], [10.089, 5.723, 21.641], [8.599, 5.728, 18.902], [7.374, 9.265, 19.166], [0.682, 2.902, 19.378], [3.729, 3.971, 21.918], [9.058, 10.322, 14.844], [1.744, 2.79, 17.168], [2.316, 2.222, 21.436], [8.76, 7.627, 19.732], [2.362, 3.967, 23.393], [6.742, 7.009, 16.179], [3.731, 0.47, 21.919], [8.977, 3.972, 21.933], [10.422, 0.471, 23.453], [10.091, 2.224, 21.641], [1.067, 9.218, 23.026], [3.265, 6.13, 17.687], [8.979, 0.471, 21.93], [2.362, 0.468, 23.39], [8.434, 6.94, 15.136], [4.959, 4.868, 18.387], [2.313, 5.726, 21.44], [10.42, 7.468, 23.457], [7.564, 2.226, 21.447], [3.307, 2.632, 15.978], [3.421, 9.097, 17.355], [6.582, 0.988, 15.84], [2.794, 4.55, 15.079], [7.427, 9.566, 12.328], [4.579, 9.744, 15.115], [4.037, 1.417, 17.39], [7.462, 1.009, 13.536], [3.826, 2.263, 12.945], [10.45, 9.404, 19.289], [9.131, 9.386, 17.839], [3.249, 4.089, 12.4], [9.004, 2.112, 17.598], [9.042, 5.054, 12.904], [2.115, 9.02, 14.88], [1.31, 6.728, 15.712], [4.807, 4.946, 14.474], [8.406, 0.286, 16.641], [10.18, 8.47, 14.154], [6.486, 3.018, 16.198]]}, "run_times": ["melt and quench of 2 cells with the learned potential PET-MAD, 64 runs (164 atoms): 1,986 to 5,424 s each on 4 vCPUs (AMD EPYC, Intel Xeon).", "r²SCAN relaxation, 128 runs (164 atoms): 110 to 802 s each on 16 vCPUs (AMD EPYC, Intel Xeon).", "HSE06 single point, 4 runs (164 atoms): 373 to 626 s each on 16 vCPUs (AMD EPYC, Intel Xeon)."]}